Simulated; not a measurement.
{"material": "amorphous B₆₅C₂₅H₁₀ at 1.639 g/cm³", "family": "covalent amorphous films", "design": {"base": "B", "second": "H", "second_percent": 10, "third": "C", "third_percent": 25, "fourth": null, "fourth_percent": 0, "packing": 64}, "nominal_atomic_percent": {"B": 65.0, "C": 25.0, "H": 10.0}, "method": "One cell of this glass, which learned potentials quenched from the melt and DFT then relaxed. One cell's values scatter about the glass's. Springs hindered gas molecules from forming while it was hot, and where there is Si they also hinder any O from bonding to C or H. The density is an input. So fast a quench leaves far more dangling bonds than a real film has, and the composition may really crystallise or unmix. VASP then calculated the cells in r²SCAN+rVV10 at one k-point, without spin. A cell counts as relaxed if no force is over 0.15 eV/Å. A learned potential proposes how the ions follow a strain or a field, and directions in which it slides are pinned. That can leave one cell's modulus a fifth too high. The moduli are Voigt's averages, an upper bound. Neighbours are counted within 0.4 Å of the sum of their covalent radii but not across four-membered rings, and their means are over the atoms other than hydrogen. The mean bond length averages each kind of bond's median, and leaves out bonds to hydrogen. The formation energy is from the elements' crystals and molecules, whose runs had their own cutoff and k-meshes, with no correction. The electrons' responses are plain r²SCAN's. The spectrum is of independent electrons on a finer mesh, with the empty bands raised by HSE06's shift. The index is at 633 nm, from ε∞ in a finite field, with that spectrum's dispersion. A defect's absorption can pull a cell's index below √ε∞.", "check_against_measurements": {"summary": "Against measurements on deposited films, at their measured densities, this method's mean error, and its root-mean-square error in a change, were: Young's modulus 15% high and 31% (9 cases, and 4 with no value); index 31% high and 76% (10 cases, and 7 with no value); dielectric constant κ 4% low and 23% (13 cases, and 1 with no value). Over amorphous materials of all sorts, they were 1% high and 2% for 50 bond lengths, and 1% high and 13% for 53 coordination numbers. The index did no better than predicting no change. No formation energy or thermal conductivity was compared.", "properties": {"Young's modulus": {"bar": "missed, with an error in a change of 31%, against a bar of 22% and 143% for predicting no change", "least_change_taken_as_resolved": "37%"}, "dielectric constant κ": {"bar": "missed, with an error in a change of 23%, against a bar of 15% and 40% for predicting no change", "least_change_taken_as_resolved": "27%"}, "mean bond length": {"bar": "missed, with an error in a change of 2.7% among films, against a bar of 2% and 22% for predicting no change", "least_change_taken_as_resolved": "4%"}, "mean coordination number": {"bar": "missed, with an error in a change of 13% (15% among films), against a bar of 10% and 69% for predicting no change", "least_change_taken_as_resolved": "17%"}}, "failed": {"refractive index": "an error in a change of 76%, against a bar of 3.5% and 18% for predicting no change"}}, "atoms_in_the_cell": {"B": 71, "C": 27, "H": 11}, "density_g_per_cm3": 1.639, "youngs_modulus_gpa": 139.663, "mean_coordination": 4.5, "mean_bond_length_angstrom": 1.713, "formation_energy_ev_per_atom": 0.349, "pressure_gpa": -4.831, "bulk_modulus_gpa": 79.953, "shear_modulus_gpa": 57.766, "hse06_gap_between_levels_at_gamma_ev": 0.902, "failures": ["It gave no response to a field. The electrons didn't reach self-consistency."], "structure_from_the_learned_potential": {"cubic_cell_side_angstrom": 10.377, "positions_angstrom": {"B": [[7.477, 8.521, 3.177], [5.491, 5.944, 2.32], [10.265, 10.039, 6.859], [10.196, 5.361, 2.14], [0.56, 0.038, 8.365], [3.706, 4.713, 4.311], [8.944, 8.724, 2.016], [0.168, 10.104, 3.385], [8.739, 3.372, 4.539], [9.11, 0.172, 4.341], [1.425, 4.921, 6.461], [8.733, 10.111, 0.888], [8.656, 7.068, 10.236], [7.666, 9.621, 4.488], [2.697, 6.12, 4.071], [0.973, 7.911, 5.249], [1.534, 9.291, 6.204], [0.092, 10.076, 1.255], [4.795, 8.454, 3.395], [0.134, 1.829, 5.513], [2.638, 3.267, 4.157], [7.972, 7.804, 7.789], [7.866, 0.943, 1.867], [3.685, 3.745, 2.823], [3.472, 8.117, 2.047], [1.588, 9.7, 4.373], [6.974, 2.182, 4.801], [2.245, 0.423, 5.759], [9.573, 1.472, 3.214], [7.598, 0.966, 3.734], [6.265, 4.718, 4.772], [4.144, 3.546, 6.141], [5.202, 7.716, 1.838], [3.212, 1.829, 5.141], [1.31, 6.006, 1.524], [2.388, 3.354, 6.026], [2.866, 9.348, 8.514], [3.87, 5.503, 2.808], [6.998, 9.541, 1.725], [10.316, 6.45, 0.513], [9.79, 5.705, 8.203], [4.629, 9.627, 4.534], [6.453, 8.397, 9.776], [3.145, 0.315, 4.218], [2.063, 3.084, 2.518], [0.842, 3.704, 3.68], [2.589, 6.629, 2.396], [6.293, 0.807, 2.332], [6.298, 9.85, 3.426], [1.817, 6.375, 5.49], [0.851, 1.656, 7.689], [0.497, 3.262, 7.868], [2.721, 4.787, 1.576], [9.445, 7.099, 5.893], [6.178, 7.3, 3.276], [8.572, 9.605, 9.66], [1.047, 4.367, 2.089], [9.482, 1.307, 1.326], [9.154, 10.163, 8.213], [3.052, 9.413, 3.19], [0.543, 0.975, 2.269], [5.905, 10.337, 5.508], [1.76, 4.681, 4.788], [3.34, 0.743, 2.356], [9.157, 8.845, 3.831], [4.396, 9.199, 6.367], [4.33, 8.878, 0.527], [7.778, 6.182, 3.104], [8.461, 0.078, 6.73], [2.907, 9.588, 1.353], [2.374, 0.866, 0.703]], "C": [[1.501, 9.899, 0.442], [9.004, 6.195, 2.301], [7.242, 9.633, 6.033], [5.268, 8.472, 8.722], [2.97, 9.527, 6.9], [5.748, 1.496, 5.55], [7.38, 3.634, 4.861], [9.164, 7.338, 1.326], [5.502, 8.603, 7.322], [8.892, 6.613, 7.188], [9.559, 0.628, 5.788], [6.859, 8.555, 6.925], [4.858, 2.817, 2.41], [9.406, 5.796, 9.721], [7.966, 8.155, 9.312], [1.946, 1.62, 2.028], [0.412, 4.658, 7.596], [10.053, 2.732, 4.217], [5.932, 8.754, 0.81], [1.489, 9.531, 9.316], [4.063, 8.777, 9.34], [4.594, 2.121, 5.813], [9.887, 7.821, 4.761], [1.568, 1.895, 6.262], [4.835, 4.738, 5.478], [4.81, 1.466, 2.291], [6.491, 5.829, 3.697]], "H": [[3.136, 4.594, 0.475], [1.088, 8.499, 9.221], [4.711, 5.699, 5.987], [9.618, 2.19, 0.526], [5.907, 5.385, 1.345], [8.134, 5.855, 6.881], [2.342, 6.026, 6.655], [3.053, 1.331, 10.204], [5.826, 3.297, 2.304], [9.11, 4.798, 10.072], [1.254, 6.553, 0.284]]}}, "structure_relaxed_by_dft": {"cubic_cell_side_angstrom": 10.377, "positions_angstrom": {"B": [[7.583, 8.508, 3.147], [5.509, 5.981, 2.356], [10.349, 10.03, 6.764], [10.188, 5.405, 2.251], [0.636, 10.357, 8.328], [3.711, 4.717, 4.284], [8.986, 8.807, 1.996], [0.143, 10.042, 3.31], [8.594, 3.348, 4.497], [9.043, 0.208, 4.334], [1.496, 4.913, 6.537], [8.737, 10.163, 0.84], [8.704, 7.123, 10.236], [7.661, 9.58, 4.497], [2.696, 6.085, 4.038], [0.994, 7.905, 5.317], [1.647, 9.397, 6.167], [0.092, 10.088, 1.264], [4.828, 8.549, 3.387], [0.06, 1.867, 5.462], [2.609, 3.338, 4.191], [7.969, 7.69, 7.746], [7.892, 1.0, 1.841], [3.688, 3.729, 2.824], [3.563, 8.147, 1.99], [1.611, 9.708, 4.246], [6.85, 2.122, 4.789], [1.953, 0.567, 5.393], [9.492, 1.509, 3.193], [7.542, 0.933, 3.755], [6.215, 4.771, 4.786], [4.092, 3.597, 6.016], [5.29, 7.72, 1.832], [3.096, 1.909, 5.238], [1.32, 6.084, 1.632], [2.272, 3.41, 5.974], [2.89, 9.098, 8.565], [3.899, 5.491, 2.783], [7.094, 9.506, 1.683], [10.315, 6.441, 0.604], [9.803, 5.681, 8.227], [4.597, 9.777, 4.438], [6.536, 8.351, 9.73], [3.055, 0.448, 4.089], [2.065, 3.1, 2.518], [0.754, 3.767, 3.656], [2.631, 6.732, 2.408], [6.329, 0.782, 2.312], [6.357, 9.81, 3.361], [1.739, 6.342, 5.507], [0.928, 1.647, 7.696], [0.574, 3.251, 7.983], [2.707, 4.685, 1.594], [9.433, 7.06, 5.909], [6.1, 7.336, 3.334], [8.625, 9.66, 9.619], [1.002, 4.369, 2.074], [9.5, 1.357, 1.354], [9.245, 10.064, 8.139], [3.184, 9.421, 3.228], [0.531, 0.989, 2.301], [5.708, 10.279, 5.778], [1.684, 4.714, 4.796], [3.377, 0.754, 2.272], [9.194, 8.88, 3.867], [4.433, 9.183, 6.48], [4.435, 8.769, 0.508], [7.732, 6.568, 3.2], [8.444, 10.323, 6.685], [2.886, 9.596, 1.341], [2.361, 0.857, 0.694]], "C": [[1.496, 9.877, 0.45], [9.018, 6.312, 2.38], [7.186, 9.56, 6.021], [5.326, 8.304, 8.722], [2.999, 9.238, 6.975], [5.647, 1.448, 5.575], [7.234, 3.618, 4.814], [9.189, 7.392, 1.34], [5.529, 8.426, 7.319], [8.862, 6.477, 7.171], [9.535, 0.626, 5.791], [6.873, 8.441, 6.913], [4.889, 2.809, 2.411], [9.474, 5.853, 9.746], [8.088, 8.192, 9.24], [1.948, 1.624, 2.047], [0.446, 4.643, 7.693], [9.963, 2.788, 4.217], [6.044, 8.71, 0.773], [1.495, 9.43, 9.319], [4.112, 8.607, 9.363], [4.505, 2.165, 5.743], [9.9, 7.857, 4.827], [1.493, 1.941, 6.208], [4.796, 4.838, 5.511], [4.861, 1.458, 2.242], [6.53, 5.927, 3.81]], "H": [[3.087, 4.52, 0.474], [0.987, 8.439, 9.258], [4.62, 5.814, 5.985], [9.621, 2.266, 0.581], [6.038, 5.456, 1.405], [8.163, 5.688, 6.814], [2.381, 5.966, 6.665], [3.035, 1.35, 10.205], [5.854, 3.313, 2.33], [9.223, 4.848, 10.126], [1.289, 6.518, 0.385]]}}, "run_times": ["melt and quenches on learned NEPs in LAMMPS, and an anneal on PET-MAD-S 1.6, 6 runs (109 to 110 atoms): 2,953 to 3,352 s each on 4 vCPUs (Intel Xeon).", "r²SCAN+rVV10 relaxation in VASP, 6 runs (109 to 110 atoms): 1,180 to 1,586 s each on 16 vCPUs (AMD EPYC, Intel Xeon).", "r²SCAN response to a field in VASP, with no result, 3 runs: 3,378 to 11,169 s each on 16 vCPUs (AMD EPYC).", "r²SCAN+rVV10 elastic constants in VASP, 6 runs (109 to 110 atoms): 733 to 2,104 s each on 16 vCPUs (AMD EPYC, Intel Xeon).", "HSE06 levels in VASP, 4 runs (109 to 110 atoms): 79 to 123 s each on 16 vCPUs (AMD EPYC).", "r²SCAN optical spectrum in VASP, 4 runs (109 to 110 atoms): 219 to 485 s each on 16 vCPUs (AMD EPYC, Intel Xeon).", "r²SCAN response to a field in VASP (110 atoms): 1,431 s on 16 vCPUs (Intel Xeon).", "a step, with no result: 289 s on 16 vCPUs (Intel Xeon)."]}